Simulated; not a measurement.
{"formula": "YNiSb", "space_group": "F-43m", "property": "surface energy and band edges", "of": {"face": "(1 0 0)", "termination": "half a plane of Ni, with YSb at 1.58 Å beneath it as cut"}, "method": {"name": "r²SCAN on a slab, with HSE06 for the band edges that are marked so", "program": "dft", "known_error": "In our tests on ten faces, ionisation energies were on average 0.4 eV off in HSE06 and 0.8 in r²SCAN, and up to 1.1 and 1.7 too low (MgO), and seven faces' affinities 0.3 and 0.4 eV off on average, and up to 0.9 and 1.2; the surface energy is untested."}, "notes": ["The slab has no spin, so any moment that Ni would take up at the face is left out.", "The band edges given are the crystal's own.", "The surface stress is rough: in our test on one face of a metal, it went from 0.8 to 1.9 N/m with the mesh and the thickness.", "The cut leaves half of one plane on each side, and a face that ends in a whole plane can have very different values.", "The cut breaks 10.0 Ni–Sb (2.74 Å), 10.0 Y–Ni (2.74 Å) and 10.0 Y–Sb (3.17 Å) bonds per nm², for the two new faces together.", "The slab is bare and stoichiometric. A learned potential (PET-OMat) chose its cut and starting positions, from which r²SCAN relaxed it, with its middle held. A reconstruction may have been missed.", "The values leave out spin–orbit coupling."], "caution": "Some of these results are doubtful; see the notes after them.", "values": {"surface_energy_J_per_m2": 1.29, "ionisation_energy_eV": 3.7, "electron_affinity_eV": 3.3, "ionisation_energy_hse06_eV": 3.7, "electron_affinity_hse06_eV": 3.26, "work_function_eV": 3.35, "gap_at_face_eV": 0.0, "tensile_surface_stress_averaged_over_directions_N_per_m": 0.1, "outer_atoms_move_out_from_slab_middle_A": {"Ni": -0.48}}, "structure": {"cell": {"a": 6.33}, "sites": [["Y", "4a", 0, 0, 0], ["Ni", "4c", 0.25, 0.25, 0.25], ["Sb", "4b", 0.5, 0.5, 0.5]], "relaxed_in": "r²SCAN", "starting_structure": "a measured one from the Crystallography Open Database", "slab": {"atoms": 42, "thickness_A": 22.2, "surface_cell": {"a": 6.33, "b": 6.33, "gamma": 90.0}}}, "ground_state": {"method": "r²SCAN", "program": "dft", "energy_above_hull_meV_per_atom": 0, "magnetic_order": "none"}, "notes_on_the_results": {"notes": ["The face has states of its own at the Fermi level. Moments or a larger reconstruction could open a gap and lower the energy.", "HSE06 was run on a mesh that is coarse for a slab with no gap, so its band edges are less sure.", "Another cut of this face gives 1.31 J/m², as the mean of its two sides.", "The remaining notes are on the crystal's structure and ground state.", "Without spin–orbit coupling, a narrow gap in r²SCAN of a compound of Sb, Te, Hg or Tl can be too wide as well as too narrow."]}, "run_times": {"this_property": ["The learned potential PET-OMat, first guess at the structure, which DFT may not use (3 atoms): 8 s on 4 vCPUs (Intel Xeon).", "The learned potential PET-OMat, screening and relaxations of candidate slabs, 3 runs (at most 128 atoms): from 18 s (1 face) to 76 s (8 faces) on 16 vCPUs, summing to 2.1 min.", "r²SCAN single point, 14 runs: from 11 s (3 atoms, 539 k-points) to 73 s (21 atoms, 35 k-points, cell with vacuum) on 4 vCPUs (AMD EPYC), summing to 8.9 min.", "r²SCAN single point, 8 runs (cell with vacuum): from 24 s (18 atoms, 169 k-points) to 89 s (42 atoms, 81 k-points) on 16 vCPUs (AMD EPYC), summing to 5.6 min.", "r²SCAN relaxation in a fixed cell, 10 runs (cell with vacuum): from 14 s (12 atoms, 81 k-points, 4 steps) to 66 s (42 atoms, 36 k-points, 2 steps) on 16 vCPUs (AMD EPYC), summing to 5.0 min.", "r²SCAN relaxation in a fixed cell (12 atoms, 25 k-points, cell with vacuum, 5 steps): 23 s on 4 vCPUs (AMD EPYC).", "r²SCAN single point with band energies, 3 runs (cell with vacuum): from 44 s (21 atoms, 169 k-points, bands at 39 k-points) to 2.1 min (42 atoms, 81 k-points, bands at 16 k-points) on 16 vCPUs (AMD EPYC), summing to 4.0 min.", "r²SCAN single point with band energies, 2 runs (3 atoms, bands at 1 k-point): 6 s (7×7×7 k-mesh) and 7 s (6×6×6 k-mesh) on 4 vCPUs (AMD EPYC).", "HSE06 single point with band energies (3 atoms, 6×6×6 k-mesh, bands at 1 k-point): 11 s on 16 vCPUs (Intel Xeon 6975P-C).", "HSE06 single point, 4 runs (cell with vacuum): from 2.1 min (12 atoms, 25 k-points) to 43 min (30 atoms, 16 k-points) on 16 vCPUs (AMD EPYC), summing to 58 min.", "Together these used 21 vCPU-hours.", "These runs were for 4 cuts of its faces together."]}}